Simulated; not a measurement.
{"formula": "Ag3NpF8", "space_group": "I4/mmm", "property": "Bader charges", "method": {"name": "r²SCAN+U (U = 1 eV on Np), with Bader's analysis of the density", "program": "our DFT code", "known_error": "In our tests on over 100 crystals, our DFT code's and VASP's mean charges of an element differed by 0.01 e in the median, and by about 0.3 e at most, in perchlorates, where our DFT code's match a calculation with all the electrons."}, "notes": ["A Bader charge is not an oxidation state: in a salt it's usually smaller, and in an alloy it also counts how the atoms share the space.", "Our own script averages the atoms' charges, and gives any maximum of the density on a bond between two like atoms of a non-metal or metalloid to those atoms.", "Electrons between the atoms, as in an electride, count as an atom's unless the density has a maximum there.", "The values leave out spin–orbit coupling.", "The remaining notes are on the crystal's structure and ground state.", "The ground state's moments on neptunium are the spins alone, without the orbital moments that spin–orbit coupling brings. The real moments on neptunium, and their order, may be quite different, or they may vanish.", "r²SCAN+U can choose the wrong magnetic order, or give one to a crystal that really has none."], "caution": "The crystal's structure or ground state is in some doubt; see the notes after the results.", "structure": {"cell": {"a": 5.568, "c": 11.142}, "sites": [["Ag", "2a", 0, 0, 0], ["Ag", "4d", 0, 0.5, 0.25], ["Np", "2b", 0, 0, 0.5], ["F", "16m", 0.2345, 0.2345, 0.3833]], "relaxed_in": "r²SCAN+U (U = 1 eV on Np)", "starting_structure": "a calculated one, made by putting other elements into a structure from the Materials Project or the Crystallography Open Database and relaxing it with the learned potential PET-OMat"}, "values": {"mean_charges_e": {"Ag": 0.98, "Np": 2.89, "F": -0.73}, "mean_basin_volumes_Å3": {"Ag": 17.4, "Np": 15.3, "F": 13.1}}, "ground_state": {"method": "r²SCAN+U", "program": "our DFT code", "energy_above_hull_meV_per_atom": 5, "magnetic_order": "ferromagnetic"}, "notes_on_the_results": {"notes": ["The remaining notes are on the crystal's structure and ground state.", "The ground state's Fermi level lies about 0.1 eV below a gap of about 1.8 eV, with 1 hole between them for every 12 atoms.", "The crystal comes out as a metal with its U, which suits insulators: a U favours moments, and an order of charges or orbitals that would open a gap can be missed."]}, "run_times": {"this_property": ["Our DFT code, r²SCAN+U single point with Bader charges (12 atoms, 600 k-points, spin-polarised): 43 s on 16 vCPUs (Intel Xeon)."]}}